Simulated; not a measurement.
{"formula": "RbFe2Te3", "space_group": "Cmcm", "property": "electric field gradients and quadrupole couplings", "method": {"name": "r²SCAN+rVV10", "program": "dft", "known_error": "In our tests on 74 crystals, none a known magnet or with a U, 83 quadrupole couplings lay typically 10% from the measured ones, but small ones can be far off, and in four salts with nearly degenerate d orbitals Fe's Mössbauer splittings were mostly 1.6 to 3 times too large."}, "notes": ["The gradients are for atoms at rest. Vzz is the tensor's principal value of largest size. A coupling is the size of eQVzz/h, for the isotope's tabulated quadrupole moment Q (Stone, IAEA, INDC(NDS)-0833, 2021). A site's number counts its element's sites in the structure's order.", "Spin–orbit coupling is left out, which can move the gradients at and beside Te. In our tests it moved some heavy elements' by next to nothing, and Bi's in Bi₂Se₃ by over half.", "The gradients are those of the magnetic state, whose order, uneven filling of the orbitals or slight distortion can give a site a gradient or an asymmetry that the structure's symmetry forbids. Where it makes a site's atoms differ, the largest is given. An NQR line leaves out the hyperfine field of that order, which would split it.", "The remaining notes are on the crystal's structure and ground state.", "r²SCAN's large moments can open a gap in a chalcogenide or pnictide of Fe, Co or Ni that is really a metal, as FeSe is, though a real gap may also be over twice as wide.", "r²SCAN+rVV10 can choose the wrong magnetic order, or give one to a crystal that really has none."], "values": {"sites": {"Rb": {"Vzz_1e21_V_per_m2": 0.82, "asymmetry": 0.46, "Vzz_axis": "along b", "isotope": "87Rb", "quadrupole_coupling_size_MHz": 2.66, "highest_NQR_line_MHz": 1.38}, "Fe": {"Vzz_1e21_V_per_m2": 3.92, "asymmetry": 0.43}, "Te1": {"Vzz_1e21_V_per_m2": -3.19, "asymmetry": 0.46}, "Te2": {"Vzz_1e21_V_per_m2": -12.5, "asymmetry": 0.47}}}, "structure": {"cell": {"a": 9.967, "b": 12.558, "c": 6.022}, "sites": [["Rb", "4c", 0, 0.1577, 0.25], ["Fe", "8e", 0.3636, 0, 0], ["Te", "4c", 0, 0.6305, 0.25], ["Te", "8g", 0.2223, 0.881, 0.25]], "relaxed_in": "r²SCAN+rVV10", "starting_structure": "a calculated one from the Materials Project"}, "ground_state": {"method": "r²SCAN+rVV10", "program": "dft", "energy_above_hull_meV_per_atom": 0, "magnetic_order": "antiferromagnetic"}, "run_times": {"this_property": ["r²SCAN+rVV10 single point with electric field gradients (24 atoms, 48 k-points, spin-polarised): 82 s on 16 vCPUs (AMD EPYC)."]}}